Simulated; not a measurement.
{"formula": "Rb2NaTl3I6", "space_group": "C2/m", "property": "Bader charges", "method": {"name": "r²SCAN+rVV10, with Bader's analysis of the density", "program": "our DFT code", "known_error": "In our tests on over 100 crystals, our DFT code's and VASP's mean charges of an element differed by 0.01 e in the median, and by about 0.3 e at most, in perchlorates, where our DFT code's match a calculation with all the electrons."}, "notes": ["A Bader charge is not an oxidation state: in a salt it's usually smaller, and in an alloy it also counts how the atoms share the space.", "Our own script averages the atoms' charges, and gives any maximum of the density on a bond between two like atoms of a non-metal or metalloid to those atoms.", "The values leave out spin–orbit coupling.", "The remaining notes are on the crystal's structure and ground state.", "Without spin–orbit coupling, the gap in r²SCAN+rVV10 of a halide of Tl or Pb is typically about 10% too narrow.", "With spin–orbit coupling a gap in r²SCAN+rVV10 is usually too narrow, so it needn't be nearer the real one than the gap without."], "structure": {"cell": {"a": 8.606, "b": 14.754, "c": 8.551, "beta": 109.41}, "sites": [["Rb", "4g", 0, 0.3367, 0], ["Na", "2a", 0, 0, 0], ["Tl", "2d", 0, 0.5, 0.5], ["Tl", "4h", 0, 0.1748, 0.5], ["I", "4i", 0.2234, 0, 0.7404], ["I", "8j", 0.233, 0.1541, 0.2418]], "relaxed_in": "r²SCAN+rVV10", "starting_structure": "a calculated one from the Alexandria database"}, "values": {"mean_charges_e": {"Rb": 0.81, "Na": 0.88, "Tl": 0.6, "I": -0.72}, "mean_basin_volumes_Å3": {"Rb": 29.5, "Na": 11.1, "Tl": 34.7, "I": 56.1}}, "ground_state": {"method": "r²SCAN+rVV10", "program": "our DFT code", "energy_above_hull_meV_per_atom": 27, "magnetic_order": "none"}, "run_times": {"this_property": ["Our DFT code, r²SCAN+rVV10 single point with Bader charges (12 atoms, 84 k-points): 15 s on 16 vCPUs (Intel Xeon)."]}}